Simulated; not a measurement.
{"formula": "Mg2ZnO3", "space_group": "Cmc2_1", "property": "point defect", "of": {"defect": "Cl on O's site", "site": ["O", "4a", 0, 0.3329, 0.8865]}, "method": {"name": "HSE06 supercell at one k-point, with the atoms held where r²SCAN left them after a search in PBEsol, and corrected for its size", "program": "VASP 6.6.1, with our DFT code for the band gap and the permittivities, and pydefect 0.10.1 for the correction"}, "notes": ["Charges from +1 to −1 were calculated, in a supercell of 72 atoms whose images lie 9.8 Å apart. There, at one mean-value k-point, away from Γ, VASP relaxed eleven defect structures with PBEsol, and then, with r²SCAN, the best at each charge that the defect held. A relaxation stops, often at its first step in the second functional, once it is predicted to gain under 4 meV more in the first or 8 meV in the second, and that gain is counted. One that runs out of steps may have up to 50 meV left. The size correction (after Kumagai and Oba) uses a static permittivity of 6.1 to 7.3 by axis. Of two sites it is on the one that is lowest at a charge of +1, by 0.08 eV in PBEsol. Its other charges were started only there, and on another site its levels may differ.", "Only the nearest neighbours are listed, so longer bonds may be left out.", "The remaining notes are on the crystal's structure and ground state.", "The gap in r²SCAN is typically 20 to 30% too narrow, by our tests."], "caution": "Some of these results are doubtful; see the notes after them.", "structure": {"cell": {"a": 9.781, "b": 5.645, "c": 5.131}, "sites": [["Mg", "8b", 0.1663, 0.168, 0], ["Zn", "4a", 0, 0.3324, 0.4979], ["O", "4a", 0, 0.3329, 0.8865], ["O", "8b", 0.1677, 0.1648, 0.3856]], "relaxed_in": "r²SCAN", "starting_structure": "a calculated one from the Alexandria database"}, "values": {"host_band_gap_eV": 4.3, "stable_charges": [1, 0], "transition_levels": [{"charges": "+1/0", "above_valence_band_eV": 4.19, "below_conduction_band_eV": 0.11, "kind": "shallow donor"}]}, "ground_state": {"method": "r²SCAN", "program": "our DFT code", "energy_above_hull_meV_per_atom": 72, "magnetic_order": "none"}, "notes_on_the_results": {"notes": ["VASP then ran HSE06 on two of the defect's structures and on the perfect cell, with the atoms held. Those are the states that were stable in r²SCAN or might become so, and the hybrid hasn't tested any other charge. The valence-band top is the perfect cell's highest level, moved by r²SCAN's step from its k-point to the true top, and the gap of 4.3 eV is HSE06's by our DFT code.", "As the Fermi level rises through the gap, the defect's charge goes from +1 to 0. (+1/0) is shallow: no deeper state of its electron was found, and a hydrogen-like model with a calculated band mass of 0.34 free-electron masses binds it by roughly 0.11 eV. No negative state was found to be stable in the gap.", "Counting from the valence-band top, the study from r²SCAN's energies, in the same gap, has (+1/0) shallow, about 0.11 eV from the conduction-band bottom by a hydrogen-like model.", "At a charge of +1, it has 2 Mg at 2.35 Å and 2 Zn at 2.36 to 2.41 Å, where O had 2 Mg at 1.96 Å and 2 Zn at 1.98 Å.", "In HSE06 some of the charge is in a band at a charge of 0, so that state is left out.", "At a charge of −1 the extra electrons spread widely from each of the search's usual starting structures that settled in PBEsol, whose conduction band lies too low. So four distorted starting structures were relaxed again at a k-point where that band lies 0.94 eV higher. None gave a settled structure with those electrons localised in the gap. A DX centre isn't ruled out.", "These further numbers aren't settled. A state at a charge of 0 isn't counted, since some of the charge is in a band. If it is counted, then by HSE06's own states, at +1 and 0, (+1/0) lies 0.27 eV inside the conduction band. The energy of so spread an electron depends on the cell. At its one k-point, the perfect crystal's lowest empty level lies 0.72 eV above the conduction-band bottom, and the electron gains up to 0.15 eV by exchange with itself.", "A shallow level's depth isn't the hybrid's own, since the model takes its mass and permittivity from the study in r²SCAN. HSE06 often makes so wide a gap too narrow, by a few tenths of an eV or, in the widest, by over 2 eV, so levels may lie further from one edge or both than is given, and one just inside the true gap may be missed.", "The remaining notes are on the crystal's structure and ground state.", "Another structure of this formula, one from the Materials Project in space group P-3m1, lies 38 meV per atom below the crystal."], "on_the_method": {"known_error": "Twenty donors' levels were 0.13 eV from measured ones on average, but the eight deeper than 0.1 eV were 0.3 off and the worst 1.2."}}, "run_times": {"this_property": ["Our DFT code, r²SCAN single point (12 atoms, 72 k-points): 8 s on 4 vCPUs (AMD EPYC).", "Our DFT code, HSE06 single point (12 atoms, 36 k-points): 18 s on 16 vCPUs (AMD EPYC).", "Our DFT code, r²SCAN single point with band energies (12 atoms, 150 k-points, bands at 4 k-points): 12 s on 4 vCPUs (AMD EPYC).", "Our DFT code, r²SCAN DFPT Γ-point phonons, permittivity and Born charges with their ground state (12 atoms, 72 k-points, further k-points of its own for the field's response): 24 s on 16 vCPUs (AMD EPYC).", "pydefect, finite-size charge corrections, 11 runs: 2 to 3 s each on 4 vCPUs (AMD EPYC), summing to 23 s.", "Its runs, timed or not, include those on the perfect crystal, and the semilocal search for the defect's structures."]}}